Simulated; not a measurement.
{"reaction": "Se(NiPr2)2 → SeH(NiPr2) + iPrN=CMe2", "what": "β-Hydride elimination from NiPr2 in bis(diisopropylamido)selenium, in the gas", "ligands": {"NiPr2": "diisopropylamido"}, "about": "Each species is calculated as one uncharged molecule in vacuum, in its lowest form found, whatever its form in a real solid, liquid or vapour. Molecules are chosen to fill series, and some have never been made.", "series": ["β-Hydride elimination from NiPr2 in M(NiPr2)2, in the gas", "β-Hydride elimination from X in SeX2, in the gas"], "method": {"program": "The DFT code, in Gaussian basis sets, with all electrons and scalar relativity (X2C).", "structures": "Shapes, conformers and spins were searched with the learned potential OrbMol-v2. The lowest few of each spin were then relaxed in PBE0-D3(BJ), which also gave the harmonic vibrations. That used x2c-TZVPPall on C and H, and the energies' basis on other atoms.", "energies": "Single points on those structures, each with a search for lower electronic states, in x2c-TZVPPall (quadruple zeta from K on) with added diffuse functions, and with no counterpoise correction. Open shells are unrestricted, and so is a singlet where that lowers it. Each species has the spin that is lowest in ωB97M-V, which is the main method. ωB97M(2) is a double hybrid.", "CCSD(T)": "On restricted Hartree–Fock orbitals, in x2c-TZVPPall, plus MP2's change on going to x2c-QZVPPall with added diffuse functions. Hf to Hg instead have cc-pwCVTZ-PP and cc-pwCVQZ-PP, with core potentials. The valence is correlated, with any shells just under it, and the rest is frozen. It isn't extrapolated to a complete basis.", "thermal_terms": "An ideal gas at 1 bar, of rigid rotors with PBE0-D3(BJ)'s unscaled harmonic vibrations. The entropy of modes under about 100 cm⁻¹ is damped by Grimme's formula. Only one conformer counts, so entropies and free energies of floppy molecules are rough. All the methods share these terms, and the spin–orbit shift.", "charges_and_bond_orders": "Intrinsic charges and spin populations come from the DFT code's own form of intrinsic atomic orbitals, and bond orders are Wiberg–Mayer indices in similar orbitals.", "spin_orbit_coupling": "Only degenerate radicals' first-order lowering is counted, from their PBE0 orbitals, or for a free atom from the DFT code's built-in PBE atom."}, "check_against_measurements": "This kind of step is unchecked, as the check had no such case. On 16 measured enthalpies of reductive elimination (of H2, CH4, SiH4 or a halogen, mostly from groups 13 and 14), ωB97M-V is off by a mean of 11 kJ/mol (3.7%), and passes the marks that were set beforehand.", "check_of_the_search": "Of 139 random reactions that were searched again, with 2.5 times the effort and other random starts, 0 of 263 species and 2 of 32 saddles came out over 4 kJ/mol lower. The largest fall in a barrier was 41 kJ/mol (13%). The reaction enthalpies moved by a mean of 0.1 kJ/mol (0.04%). That leaves out 1 whose repeat hadn't ended.", "doubts": ["Some of these results are doubtful; see the notes after them."], "products_less_reactants": {"enthalpy_at_298_K_kJ_per_mol": {"ωB97M-V": 21.8, "PBE0-D3(BJ)": 26.7, "r²SCAN-D4": 18.4, "ωB97M(2)": 23.9, "CCSD(T)": 19.0}, "agreement": "The 5 values agree on its sign. They span 8 kJ/mol, or 38% of ωB97M-V's.", "its_parts_kJ_per_mol": {"ωB97M-V electronic energy": 38.3, "spin–orbit shift": 0.0, "PBE0-D3(BJ) zero-point energy": -18.2, "heating to 298 K": 1.8}, "PBE0-D3(BJ)_entropy_at_298_K_J_per_mol_K": 210, "ωB97M-V_Gibbs_energy_at_1_bar_kJ_per_mol": {"298 K": -41, "500 K": -85, "700 K": -128}, "D3(BJ)_dispersion's_part_of_PBE0's_value_kJ_per_mol": 30.7}, "barrier": {"path": "One step, in the reactant's spin, in which a hydrogen moves from the ligand's β carbon to the centre, through a four-membered ring. No other mechanism was searched, and one may be faster.", "search": "It's the lowest found in 48 tries with the learned potential OrbMol-v2, refined in PBE0-D3(BJ). Only the potential's own saddle, which lies close by, was followed downhill to both sides.", "check_against_measurements": "This reaction counts as unchecked, as the check had too few cases like it. A check on 9 measured activation energies (of β-hydride elimination from alkyls of B, Al and Ga, and of the decay of SiH4, Si2H6 and GeH4) missed its marks, as only 5 gave a saddle in PBE0. With ωB97M-V added for such saddles, 9 of the same cases give one, and ωB97M-V is off by a mean of 10 kJ/mol (6.3%), and most on Si2H6, whose saddle lies under its products. Its changes between like molecules are 83% off, and too few are clear for a verdict.", "from_the_separate_reactants_to_the_saddle_without_tunnelling": {"enthalpy_at_298_K_kJ_per_mol": {"ωB97M-V": 186.7, "PBE0-D3(BJ)": 154.8, "r²SCAN-D4": 124.3, "ωB97M(2)": 167.7, "CCSD(T)": 153.4}, "agreement": "The 5 values agree on its sign. They span 62 kJ/mol, or 33% of ωB97M-V's.", "its_parts_kJ_per_mol": {"ωB97M-V electronic energy": 203.7, "spin–orbit shift": 0.0, "PBE0-D3(BJ) zero-point energy": -16.5, "heating to 298 K": -0.5}, "PBE0-D3(BJ)_entropy_at_298_K_J_per_mol_K": -2, "ωB97M-V_Gibbs_energy_at_1_bar_kJ_per_mol": {"298 K": 187, "500 K": 188, "700 K": 188}, "D3(BJ)_dispersion's_part_of_PBE0's_value_kJ_per_mol": 11.2}, "saddle_in_PBE0-D3(BJ)": {"imaginary_wavenumber_cm⁻¹": 263, "breaking": [{"bond": "C–H", "length_Å": 1.302, "order": 0.49}, {"bond": "Se–N", "length_Å": 2.471, "order": 0.4}], "forming": [{"bond": "Se–H", "length_Å": 1.783, "order": 0.38}], "moving_hydrogen's_intrinsic_charge_e": 0.09, "centre's_intrinsic_charge_e": 0.23, "atoms_Å": "Se 0.000 0.000 0.000; C 2.595 2.027 -1.634; C 2.396 0.835 -0.707; C 3.314 0.847 0.504; N 2.139 -0.415 -1.164; C 1.799 -0.628 -2.553; C 1.002 -1.911 -2.693; C 3.093 -0.742 -3.365; H 3.588 1.985 -2.088; H 2.533 2.955 -1.064; H 1.853 2.067 -2.429; H 1.292 1.221 -0.137; H 4.349 0.723 0.176; H 3.237 1.785 1.058; H 3.061 0.017 1.162; H 1.202 0.198 -2.968; H 0.041 -1.826 -2.182; H 1.551 -2.741 -2.244; H 0.816 -2.143 -3.744; H 3.690 0.167 -3.311; H 3.695 -1.568 -2.981; H 2.863 -0.936 -4.415; C -2.664 -2.005 1.985; C -1.899 -0.688 1.989; C -2.566 0.351 2.882; N -1.674 -0.184 0.637; C -2.842 0.183 -0.164; C -2.930 -0.643 -1.437; C -2.864 1.674 -0.467; H -2.750 -2.393 3.002; H -2.146 -2.747 1.376; H -3.677 -1.884 1.594; H -0.900 -0.881 2.386; H -2.651 -0.029 3.902; H -1.980 1.271 2.904; H -3.574 0.593 2.537; H -3.720 -0.049 0.447; H -3.839 -0.399 -1.992; H -2.939 -1.710 -1.210; H -2.072 -0.437 -2.080; H -2.845 2.260 0.453; H -1.991 1.946 -1.064; H -3.762 1.939 -1.029"}}, "rates": {"method": "Transition-state theory for this one path, with no tunnelling or recrossing. It's capped where the step or its reverse would outrun the collisions of hard spheres 5 Å across. It's the forward rate alone, in the high-pressure limit, so a small molecule at a reactor's pressure can be far slower, and a surface far faster. The rates aren't checked against measurements, and an error of 10 kJ/mol changes one 8-fold at 300 °C. The methods share their entropies, whose error can be tenfold too, and isn't in the spread.", "200 °C": {"log10_of_the_rate_per_s": {"ωB97M-V": -7.7, "PBE0-D3(BJ)": -4.2, "r²SCAN-D4": -0.8, "ωB97M(2)": -5.6, "CCSD(T)": -4.0}, "spread_across_methods_in_powers_of_ten": 6.9, "in_ωB97M-V": {"set_by": "the saddle", "ΔH_kJ_per_mol": 186, "log10_of_the_prefactor_of_exp(−ΔH/RT)_per_s": 12.9}}, "300 °C": {"log10_of_the_rate_per_s": {"ωB97M-V": -4.0, "PBE0-D3(BJ)": -1.1, "r²SCAN-D4": 1.7, "ωB97M(2)": -2.3, "CCSD(T)": -1.0}, "spread_across_methods_in_powers_of_ten": 5.7, "in_ωB97M-V": {"set_by": "the saddle", "ΔH_kJ_per_mol": 186, "log10_of_the_prefactor_of_exp(−ΔH/RT)_per_s": 13.0}}, "400 °C": {"log10_of_the_rate_per_s": {"ωB97M-V": -1.4, "PBE0-D3(BJ)": 1.1, "r²SCAN-D4": 3.4, "ωB97M(2)": 0.0, "CCSD(T)": 1.2}, "spread_across_methods_in_powers_of_ten": 4.8, "in_ωB97M-V": {"set_by": "the saddle", "ΔH_kJ_per_mol": 186, "log10_of_the_prefactor_of_exp(−ΔH/RT)_per_s": 13.0}}}, "species": [{"species": "Se(NiPr2)2", "name": "bis(diisopropylamido)selenium", "formula": "C12H28N2Se", "spin": "singlet", "starts_relaxed": {"by the learned potential": 52, "by DFT, until clearly higher": 2}, "in_PBE0-D3(BJ)": {"bonds_to_the_centre": [{"ligand": "NiPr2", "count": 1, "distances_Å": {"Se–N": 1.808}, "bond_order": 0.96, "relaxed_force_constant_N_per_m": 322, "ligand's_intrinsic_charge_e": -0.2}, {"ligand": "NiPr2", "count": 1, "distances_Å": {"Se–N": 1.834}, "bond_order": 0.9, "relaxed_force_constant_N_per_m": 224, "ligand's_intrinsic_charge_e": -0.23}], "angles_degrees": {"N–Se–N": [109]}, "centre's_charge_e": {"intrinsic": 0.43, "Bader": 0.76}, "dipole_moment_D": 0.93, "highest_filled_level_eV": -6.05, "orbital_gap_eV": 5.82, "zero_point_energy_kJ_per_mol": 1024.4, "entropy_at_298_K_J_per_mol_K": 606, "strongest_harmonic_infrared_bands_[cm⁻¹,km/mol]": [[1232, 156], [3044, 80], [3051, 131], [3124, 252], [3135, 104]], "atoms_Å": "Se 0.000 0.000 0.000; C -2.347 -0.665 -3.012; C -2.309 0.019 -1.650; C -3.717 0.314 -1.146; N -1.497 -0.734 -0.699; C -2.006 -2.020 -0.232; C -2.558 -1.977 1.187; C -0.977 -3.129 -0.383; H -1.336 -0.814 -3.393; H -2.903 -0.058 -3.731; H -2.838 -1.639 -2.958; H -1.790 0.971 -1.779; H -3.687 0.821 -0.182; H -4.301 -0.603 -1.033; H -4.246 0.952 -1.856; H -2.840 -2.259 -0.900; H -1.752 -1.814 1.903; H -3.043 -2.923 1.438; H -3.283 -1.172 1.305; H -0.108 -2.931 0.248; H -1.401 -4.090 -0.084; H -0.638 -3.202 -1.417; C -1.816 2.843 0.798; C -0.542 2.377 1.481; C 0.678 3.057 0.870; N -0.456 0.917 1.522; C -0.138 0.300 2.808; C -1.268 0.489 3.812; C 1.198 0.748 3.393; H -1.814 2.548 -0.253; H -2.693 2.405 1.276; H -1.902 3.931 0.839; H -0.602 2.694 2.527; H 0.592 4.143 0.953; H 0.765 2.805 -0.189; H 1.596 2.747 1.370; H -0.055 -0.769 2.600; H -1.388 1.538 4.093; H -2.213 0.139 3.395; H -1.061 -0.070 4.727; H 1.410 0.208 4.319; H 1.195 1.814 3.628; H 2.011 0.554 2.691"}}, {"species": "SeH(NiPr2)", "name": "(diisopropylamido)hydridoselenium", "formula": "C6H15NSe", "spin": "singlet", "starts_relaxed": {"by the learned potential": 36, "by DFT, until clearly higher": 3}, "in_PBE0-D3(BJ)": {"bonds_to_the_centre": [{"ligand": "H", "count": 1, "distances_Å": {"Se–H": 1.485}, "bond_order": 0.94, "relaxed_force_constant_N_per_m": 302, "ligand's_intrinsic_charge_e": 0.02}, {"ligand": "NiPr2", "count": 1, "distances_Å": {"Se–N": 1.828}, "bond_order": 0.97, "relaxed_force_constant_N_per_m": 302, "ligand's_intrinsic_charge_e": -0.17}], "angles_degrees": {"H–Se–N": [101]}, "centre's_charge_e": {"intrinsic": 0.15, "Bader": 0.47}, "dipole_moment_D": 1.45, "highest_filled_level_eV": -6.42, "orbital_gap_eV": 6.08, "zero_point_energy_kJ_per_mol": 531.6, "entropy_at_298_K_J_per_mol_K": 429, "strongest_harmonic_infrared_bands_[cm⁻¹,km/mol]": [[1399, 66], [2287, 59], [3051, 70], [3130, 96], [3140, 67]], "atoms_Å": "Se 0.000 0.000 0.000; H -1.137 -0.531 -0.795; C -1.128 1.214 2.809; C -1.407 -0.231 2.433; C -2.797 -0.370 1.826; N -0.312 -0.776 1.625; C -0.021 -2.208 1.749; C -0.782 -3.118 0.793; C 1.474 -2.454 1.643; H -1.885 1.576 3.507; H -0.147 1.306 3.276; H -1.149 1.856 1.926; H -1.379 -0.822 3.355; H -2.863 0.188 0.889; H -3.548 0.038 2.506; H -3.057 -1.409 1.627; H -0.329 -2.458 2.770; H -1.861 -2.986 0.868; H -0.483 -2.923 -0.240; H -0.555 -4.164 1.011; H 2.016 -1.848 2.370; H 1.702 -3.507 1.821; H 1.835 -2.196 0.645"}}, {"species": "iPrN=CMe2", "name": "N-isopropyl-2-propanimine", "formula": "C6H13N", "smiles": "CC(C)=NC(C)C", "spin": "singlet"}], "notes_on_the_results": {"doubts": ["ωB97M-V's barrier is 33 kJ/mol above CCSD(T)'s 170 (both electronic), so the main value is unsure."]}, "run_times": ["search over shapes, conformers and spins, with the learned potential OrbMol-v2, 3 runs (20 to 43 atoms): 51 to 569 s each on 4 vCPUs (AMD EPYC).", "PBE0-D3(BJ) relaxations and vibrations, in the DFT code (43 atoms): 446 s on 16 vCPUs (AMD EPYC).", "single points in four functionals, with PBE0's charges and bond orders, in the DFT code, 2 runs (43 atoms): 329 to 618 s each on 16 vCPUs (AMD EPYC).", "PBE0-D3(BJ) relaxations and vibrations, in the DFT code, 2 runs (20 to 23 atoms): 37 to 267 s each on 8 vCPUs (AMD EPYC).", "single points in four functionals, with PBE0's charges and bond orders, in the DFT code, 2 runs (20 to 23 atoms): 65 to 160 s each on 8 vCPUs (AMD EPYC).", "CCSD(T) in a triple-zeta basis, and MP2 in a quadruple-zeta one, in the DFT code, 2 runs (43 atoms): 142 to 177 s each on one H200.", "CCSD(T) in a triple-zeta basis, and MP2 in a quadruple-zeta one, in the DFT code (23 atoms): 476 s on 32 vCPUs (AMD EPYC).", "CCSD(T) in a triple-zeta basis, and MP2 in a quadruple-zeta one, in the DFT code (20 atoms): 142 s on 16 vCPUs (AMD EPYC).", "search for the saddle point, with the learned potential OrbMol-v2 (43 atoms): 2,358 s on 4 vCPUs (AMD EPYC).", "PBE0-D3(BJ) saddle search and vibrations, in the DFT code (43 atoms): 424 s on 16 vCPUs (AMD EPYC)."]}